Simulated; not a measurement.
{"formula": "C3H3F3LiNO3S", "space_group": "P2_1/c", "property": "band gap", "method": {"name": "HSE06, without phonons or spin–orbit coupling, but for the values that name the coupling", "program": "dft"}, "notes": ["HSE06's band edges were sought on its k-mesh, at points where the ground state's bands lie at or near their edges, and where its own levels pointed to a narrower gap. So a place that symmetry doesn't fix is usually taken from those bands, and is only rough.", "Coordinates of k are in the reciprocal axes of the conventional cell."], "values": {"band_gap_eV": 8.14, "gap_type": "indirect, but nearly direct", "valence_top_at": "zone-boundary point k = (0, 0, 0.5)", "conduction_bottom_at": "zone-boundary point k = (0.5, 0, 0)", "least_direct_gap_eV": 8.16, "least_direct_gap_at": "near k = (0.01, 0, −0.37)", "band_gap_with_spin_orbit_eV": 8.14}, "structure": {"cell": {"a": 5.37, "b": 14.238, "c": 9.164, "beta": 89.57}, "sites": [["Li", "4e", 0.2113, 0.0609, 0.1725], ["C", "4e", 0.2186, 0.7429, 0.5506], ["C", "4e", 0.258, 0.0769, 0.5105], ["C", "4e", 0.2649, 0.1075, 0.66], ["O", "4e", 0.1143, 0.6094, 0.363], ["O", "4e", 0.2592, 0.5658, 0.6059], ["O", "4e", 0.4518, 0.1357, 0.0707], ["N", "4e", 0.2514, 0.0546, 0.3898], ["H", "4e", 0.0957, 0.0854, 0.7169], ["H", "4e", 0.2774, 0.1841, 0.6628], ["H", "4e", 0.4273, 0.078, 0.7141], ["S", "4e", 0.2923, 0.6254, 0.4784], ["F", "4e", -0.0103, 0.7435, 0.6082], ["F", "4e", 0.2295, 0.6927, 0.9444], ["F", "4e", 0.3822, 0.7342, 0.1529]], "relaxed_in": "r²SCAN+rVV10", "starting_structure": "a measured one from the Crystallography Open Database"}, "ground_state": {"method": "r²SCAN+rVV10", "program": "dft", "energy_above_hull_meV_per_atom": 292, "band_gap_eV": 6.75, "magnetic_order": "none"}, "notes_on_the_results": {"notes": ["Spin–orbit coupling doesn't change the gap in r²SCAN on this structure, and so is taken not to change HSE06's.", "The remaining notes are on the crystal's structure and ground state.", "Its volume ends 8% smaller than in the measured structure from which it began. The calculation leaves out thermal and zero-point expansion."], "on_the_method": {"known_error": "In our tests on 19 crystals other than halides to which it gave over 6 eV, HSE06 missed the measured gap, mostly an edge of absorption, by 0.65 eV on average, and was usually too narrow."}}, "run_times": {"this_property": ["HSE06 single point with band energies (60 atoms, 8 k-points, bands at 6 k-points): 28 s on 32 vCPUs (AMD EPYC).", "r²SCAN single point, 2 runs (60 atoms): 12 s (16 k-points) and 18 s (60 k-points) on 16 vCPUs (AMD EPYC).", "r²SCAN single point with band energies, 3 runs (60 atoms, 16 k-points): from 16 s (bands at 14 k-points) to 37 s (bands at 66 k-points) on 16 vCPUs (AMD EPYC), summing to 71 s.", "r²SCAN+SOC single point with band energies (60 atoms, 16 k-points, with a search for the band edges over many further k-points): 42 s on 16 vCPUs (AMD EPYC).", "Together these used 53 vCPU-minutes.", "Of these, the runs added for a study of the band edges with spin–orbit coupling (methods run: r²SCAN, r²SCAN+SOC) used 38 vCPU-minutes.", "A calculation may also rest on runs that weren't added for it."]}}